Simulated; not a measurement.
{"conductor": "Ir (fcc)", "boundary": "Σ3 (111)[1-10] symmetric tilt boundary (the coherent twin)", "disorientation_deg": 60.0, "guest": "Cu", "series": ["The resistance that guests add to the Σ3 (111)[1-10] symmetric tilt boundary of Ir (fcc)", "The resistance that Cu adds to conductors' grain boundaries"], "method": "Landauer transmission at zero bias between two semi-infinite perfect crystals, from plane-wave PAW DFT in our DFT code, in r²SCAN, PBEsol, LAK (the meta-GGA of Lebeda, Aschebrock and Kümmel) and PBEsol+SOC (with spin–orbit coupling), all on one structure. The junction's potential comes from a slab of 69 atoms, with about 15 Å or more of each crystal, k-points that span 38 Å or more, a Gaussian smearing of 0.1 eV and no search for lower electronic states. Each crystal's potential comes from a bulk run of its own. The plane waves fade out smoothly around 570 eV in r²SCAN, 360 eV in PBEsol, 570 eV in LAK and 360 eV in PBEsol+SOC. The conductance per area, G, is averaged over the electrons' energies at 300 K, with the atoms at rest, and is summed over 1,211 inequivalent k-points in r²SCAN, which the program refined. With G₁ and G₂ the perfect crystals' ballistic conductances, the specific resistance is 1/G − (1/G₁ + 1/G₂)/2, a formula that takes the arriving electrons' directions to be randomised. 1 fΩ m² is 10⁻¹⁵ Ω m². Those sizes and methods are of the cell with 5.21 guests per nm². The clean boundary has the same cutoffs, in its own repeat.", "structure_found_by": "The clean boundary is flat, ordered and at 0 K. 3,887 trials on interatomic potentials, ranked by the learned potential PET-MAD, proposed its forms. r²SCAN relaxed the best in a periodic bicrystal, whose boundaries are about 13 Å apart, and this is the lowest that ended soundly, or the simplest that ties with it. It was then set between two perfect crystals at r²SCAN's lattice, which were held at the offset of that bicrystal's grains, and r²SCAN relaxed the 20 Å between them again, in a slab with about 7 Å or more of each. At 1.3 guests per nm², a learned potential proposed the guest's sites, r²SCAN relaxed 2 of them, and the lowest sound one was taken. Each denser cell starts from that site in a smaller repeat, with no new search, so it needn't be the lowest form at its coverage, and whether it would form wasn't calculated. Every cell was relaxed as a bicrystal with guests at one of its two boundaries, whose grains could part and slide, and then between perfect crystals as the clean one was. The guests are an ordered array, and not a random one. The dilute guest had no moment over 0.1 μB, so no cell has spin.", "tests": "On 15 ordered grain boundaries in 11 conductors, 25 Å of each crystal in the slab changed the resistance by at most 0.5%. Relaxing a region about 10 Å thicker around each of those boundaries changed its resistance by at most 2%. As a second code, SIESTA with TBtrans repeated 200 of our smaller ordered boundaries in PBEsol, on the same structures and by the same formula. Of those, 95 had a guest, and 183 were drawn at random. It gave no result on 2 more. Our DFT code's whole resistance differed from SIESTA's by a median 1.3%, and by at most 20%. In seven null tests, in which the guest was the host's own atom in a shaken supercell, the resistance came within 1.5% of the clean boundary's, and our margin for a real change is twice that. Without the refined run, what the guests add in the main method moved by a median 0.2% of the clean boundary's resistance, and by at most 3%, in 51 cells of 19 cases. A null test at copper's coherent twin was then 3.6% off, so without that run the margin is 7% at a boundary that reflects under a tenth.", "lab_check": "We found no usable measurement of what a known amount of an impurity adds to a boundary's resistance. On elemental metals' clean boundaries this method missed its lab check, as in earlier studies, since real polycrystals resisted up to several times as much.", "the_dilute_site": {"about": "In r²SCAN, PBEsol and RPBE, on r²SCAN's structures, scaled to each method's lattice, at a fixed length and at 0 K. A negative energy favours the boundary over the guest's lowest site in the bulk. In 20 tests, twice the area moved such an energy by about 0.04 eV on average (3 to 6% of the mean size), and by 0.2 eV at most. The lab check above isn't of these energies.", "sort": "in place of Ir", "distance_from_the_boundary's_plane_A": 0.0, "segregation_energy_eV": {"r²SCAN": -0.22, "PBEsol": -0.22, "RPBE": -0.2}}, "by_coverage": [{"guests_per_nm2": 1.3, "guests'_spacing_along_their_rows_and_between_those_A": [9.4, 8.2], "doubts": ["Some of these results are doubtful; see the notes after them."], "results": {"r²SCAN": {"specific_resistance_fOhm_m2": 0.196, "conductance_per_fOhm_m2": 1.38, "perfect_crystal's_ballistic_conductance_per_fOhm_m2": 1.89, "percent_of_channels_reflected": 27.1, "program's_estimate_of_the_k_sum's_error_in_the_conductance_percent": 0.6}, "PBEsol": {"specific_resistance_fOhm_m2": 0.193, "conductance_per_fOhm_m2": 1.399, "perfect_crystal's_ballistic_conductance_per_fOhm_m2": 1.92, "percent_of_channels_reflected": 27.0, "program's_estimate_of_the_k_sum's_error_in_the_conductance_percent": 0.8}, "LAK": {"specific_resistance_fOhm_m2": 0.203, "conductance_per_fOhm_m2": 1.35, "perfect_crystal's_ballistic_conductance_per_fOhm_m2": 1.86, "percent_of_channels_reflected": 27.4, "program's_estimate_of_the_k_sum's_error_in_the_conductance_percent": 0.7}, "PBEsol+SOC": {"specific_resistance_fOhm_m2": 0.234, "conductance_per_fOhm_m2": 1.273, "perfect_crystal's_ballistic_conductance_per_fOhm_m2": 1.81, "percent_of_channels_reflected": 29.8, "program's_estimate_of_the_k_sum's_error_in_the_conductance_percent": 0.9}}, "clean_boundary's_specific_resistance_fOhm_m2": {"r²SCAN": 0.0979, "PBEsol": 0.0965, "LAK": 0.0996, "PBEsol+SOC": 0.138}, "added_resistance_fOhm_m2": {"r²SCAN": 0.0986, "PBEsol": 0.0967, "LAK": 0.104, "PBEsol+SOC": 0.096}, "added_as_percent_of_the_clean": {"r²SCAN": 101, "PBEsol": 100, "LAK": 104, "PBEsol+SOC": 70}, "agreement": "All 4 methods with a value have it raise the resistance, by 70% to 104%.", "in_r²SCAN": {"guest's_neighbours_within_1.25_times_its_shortest_bonds_A": {"Ir": [2.72, 2.72, 2.72, 2.72, 2.72, 2.72, 2.72, 2.72, 2.72, 2.72, 2.72, 2.72]}, "widening_over_the_clean_boundary_A": -0.02, "grains'_slide_from_the_start_A": 0.0, "largest_change_in_a_distance_under_3.5_A_from_the_start_A": 0.0, "guest's_Bader_charge_e": 0.39}, "notes_on_the_results": {"doubts": ["In r²SCAN and PBEsol and LAK and PBEsol+SOC this cell or the clean one lacks the second, refined self-consistent run, so their difference is less sure."]}}, {"guests_per_nm2": 3.12, "guests'_spacing_along_their_rows_and_between_those_A": [4.7, 6.8], "doubts": ["Some of these results are doubtful; see the notes after them."], "results": {"r²SCAN": {"specific_resistance_fOhm_m2": 0.313, "conductance_per_fOhm_m2": 1.188, "perfect_crystal's_ballistic_conductance_per_fOhm_m2": 1.89, "percent_of_channels_reflected": 37.2, "program's_estimate_of_the_k_sum's_error_in_the_conductance_percent": 0.8}, "PBEsol": {"specific_resistance_fOhm_m2": 0.308, "conductance_per_fOhm_m2": 1.203, "perfect_crystal's_ballistic_conductance_per_fOhm_m2": 1.91, "percent_of_channels_reflected": 37.1, "program's_estimate_of_the_k_sum's_error_in_the_conductance_percent": 0.8}, "LAK": {"specific_resistance_fOhm_m2": 0.323, "conductance_per_fOhm_m2": 1.161, "perfect_crystal's_ballistic_conductance_per_fOhm_m2": 1.86, "percent_of_channels_reflected": 37.5, "program's_estimate_of_the_k_sum's_error_in_the_conductance_percent": 0.8}, "PBEsol+SOC": {"specific_resistance_fOhm_m2": 0.349, "conductance_per_fOhm_m2": 1.11, "perfect_crystal's_ballistic_conductance_per_fOhm_m2": 1.81, "percent_of_channels_reflected": 38.7, "program's_estimate_of_the_k_sum's_error_in_the_conductance_percent": 0.9}}, "clean_boundary's_specific_resistance_fOhm_m2": {"r²SCAN": 0.0979, "PBEsol": 0.0965, "LAK": 0.0996, "PBEsol+SOC": 0.138}, "added_resistance_fOhm_m2": {"r²SCAN": 0.215, "PBEsol": 0.212, "LAK": 0.224, "PBEsol+SOC": 0.211}, "added_as_percent_of_the_clean": {"r²SCAN": 219, "PBEsol": 219, "LAK": 225, "PBEsol+SOC": 153}, "agreement": "All 4 methods with a value have it raise the resistance, by 153% to 225%.", "in_r²SCAN": {"guest's_neighbours_within_1.25_times_its_shortest_bonds_A": {"Ir": [2.71, 2.71, 2.71, 2.71, 2.71, 2.71, 2.72, 2.72, 2.72, 2.72, 2.73, 2.73]}, "widening_over_the_clean_boundary_A": -0.04, "grains'_slide_from_the_start_A": 0.0, "largest_change_in_a_distance_under_3.5_A_from_the_start_A": 0.04, "guest's_Bader_charge_e": 0.38}, "notes_on_the_results": {"doubts": ["In r²SCAN and PBEsol and LAK and PBEsol+SOC this cell or the clean one lacks the second, refined self-consistent run, so their difference is less sure."]}}, {"guests_per_nm2": 5.21, "guests'_spacing_along_their_rows_and_between_those_A": [4.7, 4.1], "doubts": ["Some of these results are doubtful; see the notes after them."], "results": {"r²SCAN": {"specific_resistance_fOhm_m2": 0.496, "conductance_per_fOhm_m2": 0.9767, "perfect_crystal's_ballistic_conductance_per_fOhm_m2": 1.9, "percent_of_channels_reflected": 48.5, "program's_estimate_of_the_k_sum's_error_in_the_conductance_percent": 0.7}, "PBEsol": {"specific_resistance_fOhm_m2": 0.485, "conductance_per_fOhm_m2": 0.9934, "perfect_crystal's_ballistic_conductance_per_fOhm_m2": 1.92, "percent_of_channels_reflected": 48.1, "program's_estimate_of_the_k_sum's_error_in_the_conductance_percent": 0.7}, "LAK": {"specific_resistance_fOhm_m2": 0.517, "conductance_per_fOhm_m2": 0.9485, "perfect_crystal's_ballistic_conductance_per_fOhm_m2": 1.86, "percent_of_channels_reflected": 49.0, "program's_estimate_of_the_k_sum's_error_in_the_conductance_percent": 0.9}, "PBEsol+SOC": {"specific_resistance_fOhm_m2": 0.556, "conductance_per_fOhm_m2": 0.9044, "perfect_crystal's_ballistic_conductance_per_fOhm_m2": 1.82, "percent_of_channels_reflected": 50.3, "program's_estimate_of_the_k_sum's_error_in_the_conductance_percent": 0.7}}, "clean_boundary's_specific_resistance_fOhm_m2": {"r²SCAN": 0.0979, "PBEsol": 0.0965, "LAK": 0.0996, "PBEsol+SOC": 0.138}, "added_resistance_fOhm_m2": {"r²SCAN": 0.398, "PBEsol": 0.388, "LAK": 0.417, "PBEsol+SOC": 0.418}, "added_as_percent_of_the_clean": {"r²SCAN": 407, "PBEsol": 402, "LAK": 419, "PBEsol+SOC": 304}, "agreement": "All 4 methods with a value have it raise the resistance, by 304% to 419%.", "in_r²SCAN": {"guest's_neighbours_within_1.25_times_its_shortest_bonds_A": {"Ir": [2.7, 2.7, 2.7, 2.7, 2.7, 2.7, 2.72, 2.72, 2.72, 2.72, 2.72, 2.72]}, "widening_over_the_clean_boundary_A": -0.06, "grains'_slide_from_the_start_A": 0.0, "largest_change_in_a_distance_under_3.5_A_from_the_start_A": 0.05, "guest's_Bader_charge_e": 0.37}, "notes_on_the_results": {"doubts": ["In r²SCAN and PBEsol and LAK and PBEsol+SOC this cell or the clean one lacks the second, refined self-consistent run, so their difference is less sure."]}}], "the_boundary": {"about": "In r²SCAN, for the clean boundary in the periodic bicrystal. A bond joins atoms within 3.28 Å. An atom is disturbed if its neighbours lie, as a root mean square, over a tenth of the shortest bond from their places in either grain. So small an energy is sensitive to the k-points. ", "lattice_constants_A": [3.845, 3.845, 3.845], "energy_J_m2": 0.236, "excess_volume_A3_per_A2": 0.0, "repeat's_area_A2": 6.4, "the_boundary's_plane_is": "a mirror", "disturbed_atoms_per_nm2": 15.6, "net_bonds_missing_per_nm2": 0.0, "shortest_distances_A": {"bicrystal": {"Ir–Ir": 2.71}, "bulk": {"Ir–Ir": 2.72}}}, "structure_at_5.21_guests_per_nm2": {"guest's_place_among_the_atoms_between_counted_from_0": 14, "repeat_in_the_plane_A": [[4.0782, -2.3546, 0.0], [4.0782, 2.3546, 0.0]], "lower_crystal": {"fills_the_heights_below_A": 3.333, "vectors_A": [[1.3594, -2.3546, 0.0], [2.7188, 0.0, 0.0], [1.3594, -0.7849, 2.2199]], "atoms_A": [["Ir", 3.398, 1.179, 6.663]]}, "atoms_between_A": [["Ir", 6.115, -0.392, 4.446], ["Ir", 0.679, -0.389, 4.446], ["Ir", 3.399, -0.392, 4.446], ["Ir", 3.398, 1.179, 6.655], ["Ir", 2.038, -1.176, 6.655], ["Ir", 4.757, -1.176, 6.693], ["Ir", 2.044, 0.391, 8.885], ["Ir", 4.757, 0.4, 8.885], ["Ir", 3.392, -1.964, 8.885], ["Ir", 6.117, -0.39, 11.098], ["Ir", 0.679, -0.391, 11.098], ["Ir", 3.397, -0.39, 11.098], ["Ir", 3.398, 1.179, 13.289], ["Ir", 2.038, -1.175, 13.289], ["Cu", 4.757, -1.175, 13.289], ["Ir", 6.117, -0.39, 15.48], ["Ir", 0.679, -0.391, 15.48], ["Ir", 3.397, -0.39, 15.48], ["Ir", 2.044, 0.391, 17.693], ["Ir", 4.757, 0.4, 17.693], ["Ir", 3.392, -1.964, 17.693], ["Ir", 4.757, -1.176, 19.884], ["Ir", 3.398, 1.179, 19.922], ["Ir", 2.038, -1.176, 19.922], ["Ir", 6.115, -0.392, 22.132], ["Ir", 3.399, -0.392, 22.132], ["Ir", 0.679, -0.389, 22.132]], "upper_crystal": {"fills_the_heights_above_A": 23.244, "vectors_A": [[-1.3594, 2.3546, 0.0], [-2.7188, 0.0, 0.0], [-1.3594, 0.7849, 2.2199]], "atoms_A": [["Ir", 3.398, 1.179, 19.915]]}}, "run_times": ["r²SCAN relaxation between two leads, in our DFT code, 2 runs (15 to 45 atoms): 10 to 183 s each on 16 vCPUs (AMD EPYC, Intel Xeon 6975P-C).", "r²SCAN relaxation of a bicrystal and its third vector, in our DFT code, 2 runs (144 atoms): 71 to 248 s each on 32 vCPUs (AMD EPYC, AMD EPYC 9755).", "r²SCAN relaxation between two leads, in our DFT code, 2 runs (75 to 180 atoms): 285 to 724 s each on 32 vCPUs (AMD EPYC, AMD EPYC 9755).", "r²SCAN transmission in our DFT code, 2 runs (115 to 276 atoms): 115 to 664 s each on one H100.", "PBEsol transmission in our DFT code, 2 runs (115 to 276 atoms): 101 to 482 s each on one H100.", "LAK transmission in our DFT code, 2 runs (115 to 276 atoms): 140 to 601 s each on one H100.", "PBEsol+SOC transmission in our DFT code, 4 runs (23 to 276 atoms): 28 to 2,263 s each on one H100.", "r²SCAN transmission in our DFT code, 2 runs (23 to 69 atoms): 168 to 4,684 s each on 16 vCPUs (Intel Xeon, Intel Xeon 6975P-C).", "PBEsol transmission in our DFT code, 2 runs (23 to 69 atoms): 114 to 1,832 s each on 16 vCPUs (Intel Xeon 6975P-C).", "LAK transmission in our DFT code, 2 runs (23 to 69 atoms): 182 to 2,548 s each on 16 vCPUs (Intel Xeon 6975P-C).", "r²SCAN relaxation of a bicrystal and its third vector, in our DFT code, 4 runs (36 to 60 atoms): 13 to 245 s each on 16 vCPUs (Intel Xeon, Intel Xeon 6975P-C)."]}